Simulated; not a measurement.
{"reaction": "[Fe(H₂O)₆]³⁺ + C₂O₄²⁻ ⇌ [Fe(C₂O₄)(H₂O)₄]⁺ + 2 H₂O", "what": "Binding of C₂O₄²⁻, to give Fe(III) with 1 × oxalate, at a net charge of +1", "ligand": {"name": "oxalate", "as_a_neutral_molecule": "C₂H₂O₄", "SMILES_without_its_movable_protons,_and_with_its_donors_numbered": "[O-:1]C(=[O:2])C([O-:3])=[O:4]"}, "about": "An equilibrium in water at 25 °C and infinite dilution, of the sort that decides what wet etches, cleans and polishes dissolve and keep in solution. A complex here has one central atom, and is given in its lowest form found, with whatever number of bound waters that has. Ions and ligands are crossed to fill series, so many of these species would really precipitate, polymerise or react further, or form too slowly to be seen, and none of that is considered.", "series": ["Binding of C₂O₄²⁻, to give M(III) with 1 × oxalate, at a net charge of +1", "Binding of L, with a charge of −2, to give Fe(III) with 1 × L, at a net charge of +1", "Binding of C₂O₄²⁻, to give Fe(III) with n × oxalate, at a net charge of +3 − 2n"], "method": {"solvent": "There are two models of the water, both inside a continuum. The fuller one gives each solute 12 explicit outer waters, beyond any that are bound to its centre. The other has no outer waters. The continuum has no hydrogen bonds, and hydrates small or highly charged ions too weakly, so without outer waters a reaction that neutralises charge is often too favourable by many powers of ten.", "structures": "The learned potential OrbMol-v2, with a cheap continuum and corrections from DFT, searched the number of bound waters, the donors, the protons' places, the shape and the conformation. The lowest forms were then relaxed in B3LYP-D4 by PySCF, in C-PCM water with SMD's radii, with def2-SVP on H to F, def2-TZVP on heavier atoms (less the main groups' f functions), and diffuse functions on N, chalcogens and halogens. They were ranked by their free energy in ωB97M-V, the main method, less 8 kJ/mol for each bound water, which is our estimate of its gain from outer waters. The lowest was given outer waters, as were any close second and any likely form with one or two more bound waters, which may last only among outer ones. The lowest of those was then taken, by that method and the potential's vibrations, or by DFT's own where those were in doubt. It's used in every method. The model with no outer waters uses the form from which that cluster was begun, which needn't be its own lowest. Except under its clusters, a species is described below as it is with no outer waters.", "outer_waters": "The learned potential searched about 250 arrangements of the outer waters on that form, and B3LYP-D4 relaxed the whole of the likeliest cluster in which the solute keeps its protons and ligands. Its vibrations are from one-sided differences of DFT's forces, less the potential's estimate of their anharmonic error. A solute X has the chemical potential of X(H₂O)₁₂, less that of (H₂O)₁₂ at a twelfth of the liquid's concentration. One minimum so stands for the liquid's many arrangements. Bound waters may come off as it relaxes, which leaves more than 12 outer ones, and those further ones are subtracted at water's own chemical potential. The solute's conformation isn't searched again among the waters, so it may keep an inner hydrogen bond that they would really open. A free ligand, or an ion with only water's ligands, usually has the mean of two or three independent searches. Any CCSD(T) value with outer waters is ωB97M-V's, plus what CCSD(T) changes in the reaction without them, in which each proton is for this counted as H₃O⁺ less H₂O. There is none if a species has another form among the waters.", "free_energies": "All methods share the terms for nuclear motion: a rigid rotor with B3LYP-D4's unscaled harmonic vibrations, from differences of its forces, with Grimme's free-rotor entropy for modes under about 100 cm⁻¹. Small imaginary wavenumbers, which waters' nearly free turns often give, count as real. The terms include the spin's multiplicity and the symmetry number, which for a complex and its clusters is that of its donors on the nearest ideal polyhedron, halved if it's chiral and its ligand isn't. A linear complex has the whole molecule's, if that is larger. Other forms, conformers and orbital degeneracy aren't counted. Solutes are at 1 mol/L, and water is the pure liquid.", "stand_ins": "So it searched again, with a closed-shell element standing in for the centre, for the forms of [Fe(C₂O₄)(H₂O)₄]⁺. DFT relaxed both results with the real element, and the second was taken if it was clearly lower or a new form.", "energies": "Final energies are single points by PySCF, in the def2-TZVPD basis with density fitting, in SMD's continuum of water at 25 °C, with SMD18's radii for Br and I and at least 2 Å for each metal. Elements past Kr have def2's scalar-relativistic core potentials, and there is no other relativity, no spin–orbit coupling and no counterpoise correction. The second continuum is C-PCM, with 1.2 times the van der Waals radii (1.32 Å for H, and at least 2.4 Å for metals) and no surface tensions. The values in a vacuum are on the same structures. There most ions with two or more negative charges don't bind their last electrons, which only the basis holds in. Open shells are unrestricted. Several fillings of the centre's open shell were tried where its levels lie close.", "water": "With outer waters, a water molecule's chemical potential is the step from (H₂O)₁₂ to (H₂O)₁₃, by the means of about 16 searches of each. Without them, it's that of one molecule in the continuum, at 55.34 mol/L.", "properties": "Charges, spins and Wiberg's bond orders are of ωB97M-V's orbitals in SMD, in intrinsic atomic orbitals that are built on the free atoms' Hartree–Fock orbitals. The frontier levels are that calculation's too, where the lowest empty one is often a diffuse state, and the dipole is about the centre of mass.", "tests": "Of 464 species that were searched again with twice the starts, 13 came out over 14 kJ/mol lower with outer waters, which is 2.5 powers of ten in a constant, and 13 as much higher. The largest fall was 25 kJ/mol. Of 925 searches of outer waters on ions that had several, 1 ended over 25 kJ/mol above their middle one, or the lower of two. Such a stray is left out, but wouldn't be noticed in a complex with a ligand, which nearly always has only one. In 189 reactions with no outer waters, ωB97M-V/def2-QZVPPD was 2.9 kJ/mol from the main method on average (4.2% of their free energies' mean size). In 189 reactions with no outer waters, ωB97M-V by Psi4 was 0.9 kJ/mol from the main method on average (1.3% of their free energies' mean size).", "runs": "The runs below include those on rival forms, whose warnings needn't apply to the forms that are used."}, "results": [{"model": "with 12 outer waters", "equation": "[Fe(H₂O)₆]³⁺ + C₂O₄²⁻ ⇌ [Fe(C₂O₄)(H₂O)₄]⁺ + 2 H₂O", "known_error": "Against 553 binding constants that were measured, or follow from measured constants, ωB97M-V's values with 12 outer waters were 2.5 powers of ten off on average (50% of their mean size), with a mean error of +1.8. The other methods' average misses were: PBE0-D3(BJ) 3.3, r²SCAN-D4 2.9, CCSD(T) 2.5 (on 131). Between like-charged cases that differ only in the ion or the ligand, the 2741 changes were off by 67% of their measured mean size, and 92% of the 1754 of a power of ten or more had the right sign. Within one oxidation state, the 2708 changes were off by 67% of their measured mean size, and 92% of the 1736 of a power of ten or more had the right sign. The check of ωB97M-V, whose marks were 2 powers of ten, 50% and 85%, was missed. For the 172 with a ligand that we class, like this one, as binding by two donors, the mean error was +2.3, with a standard deviation of 1.8. For the 22 with this case's charges, the mean error was +1.6, with a standard deviation of 1.7. For the 19 with this ion, the mean error was +2.4, with a standard deviation of 4.2. For the 9 with this ligand, the mean error was +1.9, with a standard deviation of 1.5.", "scatter": "Independent searches of one solute's outer waters scatter by about 6 kJ/mol, which here is a standard deviation of about 1.3 in the value.", "log₁₀ K of binding": {"ωB97M-V": 10.0, "PBE0-D3(BJ)": 11.2, "r²SCAN-D4": 11.6}, "agreement": "The 3 methods agree in sign, and span 1.6, or 16% of ωB97M-V's value. They share the structures and the model of the water, whose errors aren't in that spread."}, {"model": "with no outer waters", "equation": "[Fe(H₂O)₆]³⁺ + C₂O₄²⁻ ⇌ [Fe(C₂O₄)(H₂O)₄]⁺ + 2 H₂O", "known_error": "Against 553 binding constants that were measured, or follow from measured constants, ωB97M-V's values with no outer waters were 9.3 powers of ten off on average (185% of their mean size), with a mean error of +9.3. The other methods' average misses were: PBE0-D3(BJ) 10.0, r²SCAN-D4 10.1, LC-ωPBE-D3(BJ) 10.4, CCSD(T) 9.1 (on 188). Between like-charged cases that differ only in the ion or the ligand, the 2741 changes were off by 121% of their measured mean size, and 93% of the 1754 of a power of ten or more had the right sign. Within one oxidation state, the 2708 changes were off by 120% of their measured mean size, and 93% of the 1736 of a power of ten or more had the right sign. The check of ωB97M-V, whose marks were 2 powers of ten, 50% and 85%, was missed. For the 172 with a ligand that we class, like this one, as binding by two donors, the mean error was +9.8, with a standard deviation of 4.6. For the 22 with this case's charges, the mean error was +14.4, with a standard deviation of 6.3. For the 19 with this ion, the mean error was +18.2, with a standard deviation of 9.7. For the 9 with this ligand, the mean error was +8.8, with a standard deviation of 1.9.", "log₁₀ K of binding": {"ωB97M-V": 26.3, "PBE0-D3(BJ)": 26.9, "r²SCAN-D4": 28.5, "LC-ωPBE-D3(BJ)": 26.8}, "agreement": "The 4 methods agree in sign, and span 2.2, or 8% of ωB97M-V's value. They share the structures and the model of the water, whose errors aren't in that spread.", "in_another_continuum": {"ωB97M-V in C-PCM": 39.2}}], "free_energy's_parts_kJ_per_mol": {"ωB97M-V energy in a vacuum": -2423.3, "ωB97M-V SMD solvation": 2288.1, "B3LYP-D4 nuclear motion, with spin and symmetry": -14.7, "total with no outer waters": -150.0, "ωB97M-V change to the model with outer waters": 92.8, "total with 12 outer waters": -57.2}, "species": [{"species": "[Fe(H₂O)₆]³⁺", "spin": "sextet", "spins_tried": ["sextet"], "ωB97M-V_⟨S²⟩": 8.754, "coordination_number": 6, "shape": "octahedral", "bonds_to_the_centre": [{"donor": "H₂O", "B3LYP-D4_lengths_Å": [2.031, 2.032, 2.033, 2.034, 2.035, 2.036], "ωB97M-V_bond_orders": [0.27, 0.26, 0.27, 0.27, 0.27, 0.27]}], "ωB97M-V_charges_e": {"Fe": 2.03, "H₂O, on average": 0.16}, "ωB97M-V_spin_on_the_centre": 4.42, "most_positive_proton": {"on": "O", "ωB97M-V_charge_e": 0.46, "B3LYP-D4_bond_length_Å": 0.974}, "ωB97M-V_levels_eV": {"highest filled": -12.939, "lowest empty": -2.692}, "ωB97M-V_dipole_D": 3.85, "ωB97M-V_SMD_solvation_energy_kJ_per_mol": -1959.8, "B3LYP-D4_zero_point_energy_kJ_per_mol": 389.2, "symmetry_number": 24, "searched": {"relaxations by the learned potential": 264, "constitutions ranked by DFT": 7, "forms that DFT began to relax": 4}, "its_clusters_with_outer_waters": [{"hydrogen_bonds_given_to_the_outer_waters": 12, "hydrogen_bonds_taken_from_them": 2, "ωB97M-V_charge_on_them_e": 1.03, "B3LYP-D4_bonds_to_the_centre_Å": {"H₂O": [2.023, 2.024, 2.038, 2.044, 2.055, 2.057]}, "ωB97M-V_chemical_potential_less_that_with_no_outer_waters_kJ_per_mol": -102.1}, {"hydrogen_bonds_given_to_the_outer_waters": 12, "hydrogen_bonds_taken_from_them": 1, "ωB97M-V_charge_on_them_e": 1.04, "B3LYP-D4_bonds_to_the_centre_Å": {"H₂O": [2.01, 2.022, 2.025, 2.03, 2.066, 2.083]}, "ωB97M-V_chemical_potential_less_that_with_no_outer_waters_kJ_per_mol": -101.3}, {"hydrogen_bonds_given_to_the_outer_waters": 12, "hydrogen_bonds_taken_from_them": 1, "ωB97M-V_charge_on_them_e": 1.06, "B3LYP-D4_bonds_to_the_centre_Å": {"H₂O": [2.021, 2.022, 2.025, 2.046, 2.066, 2.074]}, "ωB97M-V_chemical_potential_less_that_with_no_outer_waters_kJ_per_mol": -102.6}]}, {"species": "C₂O₄²⁻", "spin": "singlet", "ωB97M-V_most_negative_donor's_charge_e": -0.78, "ωB97M-V_levels_eV": {"highest filled": -8.676, "lowest empty": 1.176}, "ωB97M-V_dipole_D": 0.0, "ωB97M-V_SMD_solvation_energy_kJ_per_mol": -932.7, "B3LYP-D4_zero_point_energy_kJ_per_mol": 61.3, "symmetry_number": 4, "searched": {"relaxations by the learned potential": 176, "constitutions ranked by DFT": 1, "forms that DFT began to relax": 2}, "its_clusters_with_outer_waters": [{"hydrogen_bonds_given_to_the_outer_waters": 0, "hydrogen_bonds_taken_from_them": 8, "ωB97M-V_charge_on_them_e": -0.58, "ωB97M-V_chemical_potential_less_that_with_no_outer_waters_kJ_per_mol": -24.8}, {"hydrogen_bonds_given_to_the_outer_waters": 0, "hydrogen_bonds_taken_from_them": 8, "ωB97M-V_charge_on_them_e": -0.53, "ωB97M-V_chemical_potential_less_that_with_no_outer_waters_kJ_per_mol": -19.6}, {"hydrogen_bonds_given_to_the_outer_waters": 0, "hydrogen_bonds_taken_from_them": 8, "ωB97M-V_charge_on_them_e": -0.59, "ωB97M-V_chemical_potential_less_that_with_no_outer_waters_kJ_per_mol": -25.5}]}, {"species": "[Fe(C₂O₄)(H₂O)₄]⁺", "spin": "sextet", "spins_tried": ["sextet"], "ωB97M-V_⟨S²⟩": 8.755, "coordination_number": 6, "shape": "octahedral", "opposite_each_other": ["H₂O and H₂O", "H₂O and carboxyl O of C₂O₄", "H₂O and carboxyl O of C₂O₄"], "bonds_to_the_centre": [{"donor": "carboxyl O of C₂O₄", "B3LYP-D4_lengths_Å": [1.952, 1.974], "ωB97M-V_bond_orders": [0.4, 0.37]}, {"donor": "H₂O", "B3LYP-D4_lengths_Å": [2.078, 2.083, 2.083, 2.086], "ωB97M-V_bond_orders": [0.21, 0.23, 0.23, 0.21]}], "ωB97M-V_charges_e": {"Fe": 1.95, "C₂O₄": -1.48, "H₂O, on average": 0.13}, "ωB97M-V_spin_on_the_centre": 4.35, "most_positive_proton": {"on": "O", "ωB97M-V_charge_e": 0.452, "B3LYP-D4_bond_length_Å": 0.973}, "ωB97M-V_levels_eV": {"highest filled": -10.288, "lowest empty": -1.857}, "ωB97M-V_dipole_D": 29.3, "ωB97M-V_SMD_solvation_energy_kJ_per_mol": -542.9, "B3LYP-D4_zero_point_energy_kJ_per_mol": 328.5, "symmetry_number": 2, "searched": {"relaxations by the learned potential": 880, "constitutions ranked by DFT": 101, "forms that DFT began to relax": 18}, "B3LYP-D4_harmonic_wavenumbers_cm⁻¹": "58 62 74 101 106 126 132 139 142 154 156 168 194 203 267 286 306 330 339 347 368 390 411 448 455 488 557 578 625 637 650 655 773 844 887 1246 1348 1571 1572 1574 1583 1717 1735 3721 3723 3727 3731 3798 3800 3803 3811", "B3LYP-D4_atoms_Å": "Fe 0.000 0.000 0.000; O -0.388 -0.881 -1.698; C -1.270 -1.836 -1.677; O -1.635 -2.492 -2.637; C -1.852 -2.085 -0.244; O -1.345 -1.292 0.647; O -2.692 -2.947 -0.044; O 1.611 -1.266 0.376; O -1.393 1.502 -0.379; O 1.422 1.344 -0.722; O 0.187 0.697 1.949; H 2.330 -0.923 0.935; H 2.034 -1.665 -0.405; H -1.600 1.662 -1.316; H -1.229 2.374 0.020; H 1.221 2.295 -0.728; H 2.349 1.250 -0.441; H 0.449 1.624 2.087; H -0.544 0.517 2.566", "its_clusters_with_outer_waters": [{"hydrogen_bonds_given_to_the_outer_waters": 8, "hydrogen_bonds_taken_from_them": 4, "ωB97M-V_charge_on_them_e": 0.52, "B3LYP-D4_bonds_to_the_centre_Å": {"carboxyl O of C₂O₄": [1.977, 2.025], "H₂O": [2.014, 2.02, 2.106, 2.108]}, "ωB97M-V_chemical_potential_less_that_with_no_outer_waters_kJ_per_mol": -50.6}], "the_first_cluster's_B3LYP-D4_atoms_Å": "Fe 0.000 0.000 0.000; O -0.389 -1.066 -1.619; C -1.027 -2.171 -1.469; O -1.197 -3.016 -2.343; C -1.574 -2.367 -0.017; O -1.218 -1.416 0.783; O -2.256 -3.339 0.277; O 1.648 -1.129 0.297; O -1.577 1.280 -0.566; O 1.246 1.389 -0.978; O 0.102 0.932 1.783; H 2.322 -0.867 0.986; H 2.126 -1.472 -0.519; H -1.763 1.209 -1.555; H -1.306 2.220 -0.426; H 0.828 2.286 -0.964; H 2.118 1.501 -0.504; H 0.553 1.819 1.841; H -0.702 0.953 2.379; O -1.899 1.109 -3.181; H -0.964 1.015 -3.485; H -2.217 1.934 -3.577; O 3.321 -0.361 2.206; H 4.106 -0.915 2.335; H 2.747 -0.497 3.013; O -0.208 3.619 -0.395; H -0.307 4.484 -0.819; H 0.297 3.758 0.438; O 1.386 3.271 1.785; H 1.593 3.723 2.617; H 2.240 2.931 1.424; O 2.854 -2.091 -1.838; H 2.255 -2.098 -2.629; H 3.615 -1.554 -2.106; O 3.369 1.842 0.588; H 4.256 2.092 0.290; H 3.480 1.080 1.208; O 1.710 -0.830 4.296; H 1.559 -0.053 4.855; H 0.804 -1.122 4.014; O 1.143 -2.049 -4.006; H 0.327 -2.424 -3.623; H 0.993 -1.077 -3.986; O -0.823 -1.637 3.578; H -0.896 -1.739 2.606; H -1.333 -0.814 3.730; O 0.801 0.742 -3.727; H 1.256 1.346 -4.333; H 1.123 0.974 -2.829; O -2.077 0.866 3.291; H -2.781 0.858 2.590; H -2.263 1.628 3.860; O -3.721 0.717 1.152; H -3.042 0.931 0.473; H -4.404 1.397 1.053"}], "run_times": ["a search by a learned potential (OrbMol-v2, with a cheap continuum), with single points by B3LYP-D4 in C-PCM water in PySCF, 3 runs (3 to 22 atoms): 18 to 140 s each on 8 vCPUs (AMD EPYC, Intel Xeon).", "relaxation of the likeliest forms by B3LYP-D4 in C-PCM water, in PySCF (22 atoms): 554 s on 8 vCPUs (AMD EPYC).", "a search by a learned potential (OrbMol-v2, with a cheap continuum), with single points and forces by B3LYP-D4 in C-PCM water in PySCF (22 atoms): 166 s on 8 vCPUs (AMD EPYC).", "relaxation of the likeliest forms by B3LYP-D4 in C-PCM water, in PySCF, 2 runs (3 to 6 atoms): 17 to 27 s each on 4 vCPUs (AMD EPYC).", "vibrations by B3LYP-D4 in C-PCM water, in PySCF, 2 runs (3 to 6 atoms): 5 to 36 s each on 4 vCPUs (AMD EPYC).", "def2-TZVPD single points in PySCF, in four functionals in SMD water, and in ωB97M-V also in C-PCM and a vacuum, 8 runs (3 to 22 atoms): 11 to 1,487 s each on 4 vCPUs (AMD EPYC, Intel Xeon).", "vibrations by B3LYP-D4 in C-PCM water, in PySCF, 2 runs (19 atoms): 302 to 583 s each on 16 vCPUs (AMD EPYC, Intel Xeon).", "a search of outer waters by a learned potential (OrbMol-v2, with a cheap continuum), 7 runs (42 to 55 atoms): 415 to 1,110 s each on 32 vCPUs (AMD EPYC, Intel Xeon).", "relaxation with outer waters by B3LYP-D4 in C-PCM water, in PySCF, 6 runs (42 to 55 atoms): 591 to 2,362 s each on 16 vCPUs (AMD EPYC, Intel Xeon).", "vibrations with outer waters by B3LYP-D4 in C-PCM water, in PySCF, 16 runs (42 to 55 atoms): 1,340 to 2,462 s each on 32 vCPUs (AMD EPYC, Intel Xeon).", "def2-TZVPD single points in PySCF, in three functionals in SMD water, 6 runs (42 to 55 atoms): 539 to 1,897 s each on 16 vCPUs (AMD EPYC).", "a search by a learned potential (OrbMol-v2, with a cheap continuum), with single points by B3LYP-D4 in C-PCM water in PySCF (22 atoms): 445 s on 16 vCPUs (AMD EPYC).", "relaxation of the likeliest forms by B3LYP-D4 in C-PCM water, in PySCF, 3 runs (22 atoms): 498 to 1,106 s each on 16 vCPUs (AMD EPYC).", "a search by a learned potential (OrbMol-v2, with a cheap continuum), with single points and forces by B3LYP-D4 in C-PCM water in PySCF, 2 runs (22 to 25 atoms): 1,434 to 1,706 s each on 16 vCPUs (AMD EPYC, Intel Xeon).", "a search by a learned potential (OrbMol-v2, with a cheap continuum and a closed-shell stand-in for the centre), with single points and forces by B3LYP-D4 in C-PCM water in PySCF (22 atoms): 567 s on 16 vCPUs (AMD EPYC).", "relaxation with outer waters by B3LYP-D4 in C-PCM water, in PySCF (55 atoms): 998 s on 32 vCPUs (AMD EPYC).", "def2-TZVPD single points in PySCF, in three functionals in SMD water (55 atoms): 1,326 s on 32 vCPUs (AMD EPYC)."]}